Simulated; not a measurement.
{"formula": "C11H14N2O", "space_group": "C2/c", "property": "effective masses", "method": {"name": "r²SCAN+rVV10 without spin–orbit coupling or phonons, as the bare bands' conductivity masses, averaged over each edge's carriers at 300 K", "program": "The DFT code and BoltzTraP2 26.3.1"}, "notes": ["A carrier's mass is the harmonic mean over directions.", "The distance to the next band is the least at one k-point, among the states within 0.1 eV of the edge.", "Values are capped at 50 mₑ. A heavier mass is only rough, and the interpolation's noise can make it far too light.", "Coordinates of k are in the reciprocal axes of the conventional cell.", "The remaining notes are on the crystal's structure and ground state.", "In a crystal of molecules, the gap in r²SCAN+rVV10 was typically 35 to 45% narrower than by G₀W₀ in our tests."], "values": {"electron_mass_mₑ": 3.2, "electron_masses_by_direction_mₑ": {"at 2° from c": 1.7, "along b": 4.1, "at 2° from the normal to the bc plane": 10}, "electron_density_of_states_mass_mₑ": 3.0, "effective_density_of_conduction_states_at_300_K_per_cm3": 1.3e+20, "conduction_bottom_at": "zone-boundary point k = (1, 0, 0)", "distance_to_the_next_conduction_band_eV": 0.5, "hole_mass_mₑ": 14, "hole_masses_by_direction_mₑ": {"along c": 4.7, "normal to the bc plane": "over 50", "along b": "over 50"}, "hole_density_of_states_mass_mₑ": 15, "effective_density_of_valence_states_at_300_K_per_cm3": 1.5e+21, "valence_top_at": "zone-boundary point k = (0.5, 0.5, 0)", "distance_to_the_next_valence_band_eV": 0.0}, "structure": {"cell": {"a": 17.804, "b": 7.452, "c": 7.99, "beta": 109.87}, "sites": [["C", "4e", 0, 0.095, 0.25], ["C", "8f", 0.0395, 0.3999, 0.3283], ["C", "8f", 0.0425, 0.2123, 0.4088], ["C", "8f", 0.1242, 0.1406, 0.5203], ["C", "8f", 0.1581, 0.2495, 0.6929], ["C", "8f", 0.2411, 0.2101, 0.7896], ["H", "8f", 0.0032, 0.2089, 0.4897], ["H", "8f", 0.0437, 0.5084, 0.4226], ["H", "8f", 0.0897, 0.4142, 0.2796], ["H", "8f", 0.12, -0.0011, 0.5513], ["H", "8f", 0.1234, 0.2261, 0.7807], ["H", "8f", 0.1551, 0.3932, 0.6628], ["H", "8f", 0.1645, 0.15, 0.4433], ["O", "4e", 0, 0.9317, 0.25], ["N", "8f", 0.1919, 0.3178, 0.1364]], "relaxed_in": "r²SCAN+rVV10", "starting_structure": "a measured one from the Crystallography Open Database"}, "ground_state": {"method": "r²SCAN+rVV10", "program": "dft", "energy_above_hull_meV_per_atom": 181, "magnetic_order": "none"}, "notes_on_the_results": {"notes": ["The valence band comes within 0.02 eV of its top at the zone-boundary point k = (1, 0, 0) too.", "Holes, whose edge lies at the zone-boundary point k = (0.5, 0.5, 0): 4.74 mₑ along c, 200 normal to the bc plane and 350 along b, with a harmonic mean of 13.7. Their band comes within 0.02 eV of that edge at the zone-boundary point k = (1, 0, 0), where the gap counts as direct. Their density-of-states mass, with all bands and valleys, is 15.2 mₑ. At the edge's own wavevector, the next band lies 0.34 eV lower. Among the states within 0.1 eV of the edge, that vertical distance falls to zero.", "The remaining notes are on the crystal's structure and ground state.", "Its volume ends 8% smaller than in the measured structure from which it began. The calculation leaves out thermal and zero-point expansion."], "on_the_method": {"known_error": "We have no test on crystals of molecules or on bands as narrow as its electrons' and holes', whose masses depend strongly on the functional, and whose real carriers often hop as small polarons."}}, "run_times": {"this_property": ["r²SCAN+rVV10 single point with band energies, 6 runs (56 atoms, 3×3×3 k-mesh): from 6 s (bands at 1 k-point) to 33 s (bands at 320 k-points) on 16 vCPUs (AMD EPYC), summing to 2.0 min.", "BoltzTraP2, band interpolation and Boltzmann transport (56 atoms, 4 bands, 486 irreducible k-points): 4 s on 4 vCPUs (AMD EPYC).", "Together these used 32 vCPU-minutes."]}}